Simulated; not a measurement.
{"formula": "MgAg2Zn10", "space_group": "Fmmm", "property": "orbital make-up of the electronic states", "method": {"name": "r²SCAN, with Löwdin's projections of the states", "program": "our DFT code", "known_error": "In our tests on 61 crystals, our DFT code and VASP agreed within 0.05 eV on a centre and 1 point on a share nine times in ten, but another choice of orbitals often changes a share by 10 to 60% of itself, and typically moves a centre by 0.1 eV, or by 0.3 for an early metal's d and 0.7 for a metal's p."}, "notes": ["Our DFT code projects the states on free atoms' orbitals, made orthogonal by Löwdin's method, and our own script averages over energy, so counts and shares are approximate.", "A shell's centre is the mean energy of the middle 80% of its filled states, over all its element's atoms, and its marks are the means around their 10% and 90% points. Its count includes its share of the bonds, so a formally empty shell has one too.", "In our tests against measurement (in arXiv:1505.05245 and arXiv:2007.11150), r²SCAN put the d states of Zn and Cd 1.6 to 3.2 eV too high.", "Energies are from the Fermi level, and states are counted down to −12 eV, or −17 for Zn 3d. A shell may have gaps between its marks, so its centre is a mean and needn't be a level. Weight in a distant band can pull a mark far out, and the centre too.", "Densities of states are of both spins, and are converged to about 5%, except beside narrow peaks and in dips. Those at the Fermi level are averaged over about 0.1 eV, so beside a steep edge they take in its tail."], "caution": "Some of these results are doubtful; see the notes after them.", "structure": {"cell": {"a": 5.38, "b": 12.212, "c": 12.49}, "sites": [["Mg", "4a", 0, 0, 0], ["Ag", "8e", 0.25, 0.25, 0], ["Zn", "8d", 0.25, 0, 0.25], ["Zn", "16m", 0, 0.1072, 0.3864], ["Zn", "16m", 0, 0.1749, 0.1779]], "relaxed_in": "r²SCAN", "starting_structure": "a calculated one from the Alexandria database"}, "values": {"filled_shells": {"Ag 4d": {"electrons_per_atom": 9.8, "centre_eV": -5.76, "lower_mark_eV": -7.4, "upper_mark_eV": -4.5}, "Zn 3d": {"electrons_per_atom": 10.0, "centre_eV": -7.85, "lower_mark_eV": -8.5, "upper_mark_eV": -7.3}}, "states_at_the_fermi_level_per_eV_per_atom": 0.25, "mean_states_per_eV_per_atom_in_ranges_from_the_fermi_level": {"−1.5 to 0 eV": 0.27, "−0.3 to 0 eV": 0.24, "0 to 0.3 eV": 0.26, "0 to 1.5 eV": 0.25}, "shares_at_the_fermi_level_percent": {"Ag 4d": 2, "Zn 3d": 2, "the rest": 96}, "states_at_the_fermi_level_per_eV_per_atom_of_its_element": {"Ag 4d": 0.031, "Zn 3d": 0.006}}, "ground_state": {"method": "r²SCAN", "program": "our DFT code", "energy_above_hull_meV_per_atom": 71, "magnetic_order": "none"}, "notes_on_the_results": {"notes": ["Within 1.5 eV of the Fermi level the density of states, per eV and atom and averaged over about 0.1 eV, is highest (0.30) at the lower end of that range. Within 1.5 eV of the Fermi level it is lowest (0.22) at +1.15 eV.", "The rest of the states lies in shells that aren't named, such as most elements' outer s, or in no orbital, as between the atoms. At the Fermi level it is so large that the named shells are a poor description. Most metals' empty p shells aren't projected on, so their neighbours' counts and shares take in part of that weight."]}, "run_times": {"this_property": ["Our DFT code, r²SCAN single point with density of states (13 atoms, 8×8×8 k-mesh, 14×14×14 k-mesh for the density of states): 71 s on 16 vCPUs (Intel Xeon)."]}}